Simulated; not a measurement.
{"title": "First ligand exchange, on α-cristobalite SiO₂(101) with 4.9 single silanols per nm²: SiH₂(NMe₂)₂ binds at O–H and loses NMe₂ as HNMe₂", "sort": "first ligand exchange", "process": "Steps of this sort occur in a precursor's half-cycle of atomic layer deposition. These molecules and this surface are one of many combinations that were calculated for comparison, and need not be a working process.", "equation": "O–H* + SiH₂(NMe₂)₂ → O–SiH₂(NMe₂)* + HNMe₂", "notation": "A star marks what is bound to the surface. NMe₂ is dimethylamido.", "surface": "α-cristobalite SiO₂(101) with 4.9 single silanols per nm²", "molecules": ["SiH₂(NMe₂)₂, bis(dimethylamino)silane", "HNMe₂, dimethylamine"], "series": [{"series": "on several surfaces: SiH₂(NMe₂)₂ binds at X–H and loses NMe₂ as HNMe₂", "what_changes": "the surface", "here": "α-cristobalite SiO₂(101) with 4.9 single silanols per nm²"}, {"series": "on α-cristobalite SiO₂(101) with 4.9 single silanols per nm²: SiH₂L₂ binds at O–H and loses L as HL", "what_changes": "the ligand L", "here": "NMe₂"}, {"series": "on α-cristobalite SiO₂(101) with 4.9 single silanols per nm²: a precursor of Si binds at O–H and loses NMe₂ as HNMe₂", "what_changes": "the rest of the precursor", "here": "SiH₂(NMe₂)₂"}, {"series": "on α-cristobalite SiO₂(101) with 4.9 single silanols per nm²: SiH₂(NMe₂)₂ binds at O–H and loses L as HL", "what_changes": "which ligand L reacts", "here": "NMe₂"}], "method": {"slab": "The slab was cut from the bulk crystal, with two sheets of tetrahedra. Its lowest layers are held at the bulk's places, and their cut bonds are capped with H. Its top was annealed with the learned potential PET-MAD-S 1.6, and r²SCAN+rVV10 then chose among several forms. The cell has r²SCAN+rVV10's own lattice constants. For this record DFT relaxed all but the 40 held atoms of the slab's 112 (Si₃₂H₁₆O₆₄), in a periodic cell of 12.86 by 12.86 Å at 99° (1.63 nm²) that is 27.5 Å high. Any DFT that went into making the slab beforehand, as for its lattice constants, was done in our DFT code, another plane-wave PAW code.", "dft": "Plane-wave PAW DFT in VASP 6.6.1, with a cutoff of 500 eV, the Γ point alone, Gaussian smearing of 0.01 eV and a dipole correction. Each gas is one molecule in a box, at the same cutoff. The PAW datasets are VASP's C_GW_new, H_GW, N_GW_new, O_GW_new and Si, whose projectors are applied in real space on slabs. Structures were converged on r²SCAN+rVV10's own forces, to 0.03 eV/Å unless a doubt says otherwise, by our optimiser, in which a learned potential only chooses the next point. Each energy is then a single point from a fresh start, with its total moment held at a whole number. Where a closed shell on a slab had orbitals that polarise easily, or a narrow gap, a start with opposed moments was tried too, and a triplet if that won, if the gap was narrow or, in r²SCAN+rVV10, if one atom had filled and empty levels close together. A molecule with a small gap was tried at other total moments. Other methods began from r²SCAN+rVV10's moments, and on a slab kept an open shell's total. The lowest state is given, and that search can miss a lower one. The values in HSE06-D3(BJ), rev-vdW-DF2 and RPBE are such single points on r²SCAN+rVV10's structures, and not those methods' own minima or saddles. RPBE has no dispersion term, so can put a state that dispersion binds, as it does a large adsorbed molecule, far too high. Short launches in RPBE start each run, seed its spins, and print the charges of r²SCAN+rVV10's orbitals, which they then hold still. Their energies and forces, of which VASP can warn, aren't used.", "search": "Paths were searched with the potential PET-MAD (PET-MAD-S 1.6, learned from r²SCAN without spin), with D3(BJ) added. From 8 choices of reacting atoms it relaxed 224 poses with the bonds half made, tried to climb from 32 of them to saddles, and drove the bonds from 20 other starts, and found 50 paths, repeats included. The choices were of these sorts: at an OH bonded to one Si, with that group's own hydrogen; at an OH bonded to one Si, whose proton is passed on by an OH bonded to one Si. A second learned potential made 174 further searches for saddles and relaxed 200 poses of the adsorbed gas. 7 of the lowest paths were then tried in DFT. The record gives one that runs downhill from the gas if there is one, and otherwise the lowest, preferring those without side reactions. Each saddle has a negative curvature in DFT, and was followed down on both sides. A lower path, or another reaction altogether, may exist. Any barrier between the gas and the path's start wasn't searched for in DFT.", "clusters": "A value “on a cluster” is the slab's in HSE06-D3(BJ), plus the named method's less HSE06-D3(BJ)'s on C4H22N2O2Si3, which is cut from each structure around the reacting atoms, with H on its 6 cut bonds. A gas is its own cluster. Those runs are PySCF's, all-electron and scalar-relativistic (X2C), with density fitting and no counterpoise correction. The functionals are in x2c-TZVPPall with added diffuse functions, and the VV10 and rVV10 terms are evaluated on densities that were converged without them. CCSD(T) is on restricted Hartree–Fock orbitals in x2c-TZVPPall, with a frozen core, and without the empty natural orbitals that MP2 and HSE06 hardly fill. MP2 adds those orbitals and the step to x2c-QZVPPall with diffuse functions, without extrapolating. Whatever the cluster leaves out, such as most of a molecule's binding by dispersion, stays the hybrid's. As a test of the cut, the change from r²SCAN+rVV10 to HSE06-D3(BJ) in the barrier differs by 0.01 eV between cluster and slab, or 1% of that value. In six other cases, ωB97M-V's values on a cluster lay a mean 0.07 eV (6%) from its values on the whole slab in our DFT code, mostly binding more, and 0.19 eV (25%) for one adsorption.", "zero_point_terms": "They are harmonic, from the vibrations of 16 atoms at and around the reacting bonds, with all the others held. Each is for r²SCAN+rVV10's own states, and needn't suit a method whose value is between others. None is given for a value whose free molecule isn't wholly among those atoms. DFT's are from central differences of 0.03 Å, which soften the turning of an X–H, so that a free H₂'s or HF's reads up to about 200i cm⁻¹. "}, "known_errors": ["This sort of step missed our check against measurements. Against 4 measured apparent activation energies, of silanes with silica's OH and of water with Al–CH₃, with zero-point terms added, r²SCAN+rVV10 was off by 0.27 eV on average (31% of their mean size), and too low in 2. On the same structures the error was 0.26 eV (30%) in HSE06-D3(BJ), 0.28 eV (33%) in rev-vdW-DF2, 0.48 eV (56%) in RPBE. Of 5 differences over 0.3 eV between those cases, r²SCAN+rVV10 had the right sign in 3, and was off by 0.45 eV (55%) on average. One reference was measured in supercritical CO₂, and one is our slope through two measured rates. No barrier of a metal precursor, or on a nitride, was checked. As a rough test of energies, one molecule's ligand exchanges in r²SCAN+rVV10 released this share of a whole cycle's measured heat, which includes the film's condensation: 72% for Al₂O₃. These checks, and any counts of repeated searches, are from calculations in our DFT code, another code. On our DFT code's structures for 81 cases, VASP's barriers and energies differed from that code's by a mean 0.016 eV in r²SCAN+rVV10 (1.4% of their mean size), by 0.009 eV or less in HSE06-D3(BJ) and RPBE (under 1%), and by 0.031 eV in rev-vdW-DF2 (3%). In the 38 quickest of 64 cases that were repeated whole, r²SCAN+rVV10's values differed by a median 0.013 eV (1%). But three of those searches ended with another path or site, and had values up to fourfold, or 1.5 eV, apart.", "In 97 random steps of this kind, searched with one potential, a second search with twice the tries found a path more than 0.1 eV lower, or one with no barrier, in 16, where barriers averaged 0.9 eV. Three slower ones hadn't ended, and neither search can find a mechanism that wasn't among its routes.", "In our DFT code, a finer k-mesh moved barriers and reaction energies by under 0.01 eV on average (under 1%), and by 0.17 eV at most.", "Energies are electronic ones, extrapolated to no smearing, with no zero-point, thermal or entropy terms and no spin–orbit coupling. They hold for this slab and coverage, and the slab's size wasn't varied for this case."], "doubts": ["Some of these results are doubtful; see the notes after them."], "reacting_bonds": {"site_and_mechanism": "at an OH bonded to one Si, with that group's own hydrogen", "bonds_to_form": ["H109–N117", "Si113–O105"], "bonds_to_break": ["O105–H109"], "bonds_free_to_break_or_stay": ["Si113–N117"]}, "outcome": "Three saddles were found on the path. The path's largest rise is from intermediate 2 to the products apart.", "values": [{"quantity": "barrier, with further reactions", "definition": "The energy of saddle 3 less that of intermediate 2. It's the path's largest rise from a minimum to a later saddle. In RPBE, another of the path's saddles or minima gives a larger value, which is the one given. It isn't that of the equation as written, since other bonds have changed too (in intermediate 2, H102–N126 formed).", "eV": {"r²SCAN+rVV10": 0.63, "CCSD(T) on a cluster": 0.59, "HSE06-D3(BJ)": 0.58, "rev-vdW-DF2": 0.68, "RPBE": 0.55, "ωB97M-V on a cluster": 0.54}}, {"quantity": "saddle's energy from the gas", "definition": "The energy of saddle 1 less that of the reactants apart. It's negative where the saddle lies below the gas's level.", "eV": {"r²SCAN+rVV10": -0.68, "CCSD(T) on a cluster": -0.64, "HSE06-D3(BJ)": -0.61, "rev-vdW-DF2": -0.66, "RPBE": 0.61, "ωB97M-V on a cluster": -0.67}, "agreement": "The slab's 3 methods with dispersion agree on the sign, and span 0.07 eV, or 10% of r²SCAN+rVV10's value. RPBE, without dispersion, has the opposite sign to r²SCAN+rVV10."}, {"quantity": "reverse barrier, with further reactions", "definition": "The energy of saddle 1 less that of intermediate 2. It's the largest such rise on the way back from the path's end. In RPBE, another of the path's saddles or minima gives a larger value, which is the one given. It isn't that of the equation as written, since other bonds have changed too (in intermediate 2, H102–N126 formed).", "eV": {"r²SCAN+rVV10": 1.35, "CCSD(T) on a cluster": 1.35, "HSE06-D3(BJ)": 1.31, "rev-vdW-DF2": 1.23, "RPBE": 1.33, "ωB97M-V on a cluster": 1.26}}, {"quantity": "largest rise, with further reactions", "definition": "Each method's own largest rise from one state to a later one, between the reactants and the products, among the states that it calculated. In r²SCAN+rVV10 it's from intermediate 2 to the products apart. It isn't that of the equation as written, since other bonds have changed too (in intermediate 2, H102–N126 formed).", "eV": {"r²SCAN+rVV10": 1.12, "CCSD(T) on a cluster": 1.0, "HSE06-D3(BJ)": 1.0, "rev-vdW-DF2": 1.08, "RPBE": 0.61, "ωB97M-V on a cluster": 0.97}}, {"quantity": "adsorption energy", "definition": "The energy of the path's start less that of the reactants apart. It's negative where the gas binds, before it reacts. Only places near the reacting sites were searched.", "eV": {"r²SCAN+rVV10": -0.95, "CCSD(T) on a cluster": -0.91, "HSE06-D3(BJ)": -0.95, "rev-vdW-DF2": -0.91, "RPBE": 0.06, "ωB97M-V on a cluster": -0.9}, "agreement": "The slab's 3 methods with dispersion agree on the sign, and span 0.04 eV, or 4% of r²SCAN+rVV10's value. RPBE, without dispersion, has the opposite sign to r²SCAN+rVV10."}, {"quantity": "reaction energy", "definition": "The energy of the products apart less that of the reactants apart. It's negative where the step releases energy. The surface after was relaxed from this path's end, and may not be in its lowest form.", "eV": {"r²SCAN+rVV10": -0.91, "CCSD(T) on a cluster": -0.99, "HSE06-D3(BJ)": -0.92, "rev-vdW-DF2": -0.81, "RPBE": -0.46, "ωB97M-V on a cluster": -0.96}, "agreement": "The slab's 3 methods with dispersion agree on the sign, and span 0.11 eV, or 12% of r²SCAN+rVV10's value. RPBE, without dispersion, has the same sign as r²SCAN+rVV10."}, {"quantity": "reaction energy to the lowest product found", "definition": "The same equation's energy, to the lowest product of a separate search over sites and conformers, which a learned potential proposed and DFT relaxed. No path to that product was calculated. This case's series take this value. Its route or site, before it relaxed: at an OH bonded to one Si, whose proton is passed on by an OH bonded to one Si. In it O97 is bonded to H109 and Si73; O105 is bonded to Si81 and Si113; H109 is bonded to O97; Si113 is bonded to H114, H115, O105 and N126.", "eV": {"r²SCAN+rVV10": -1.05, "HSE06-D3(BJ)": -1.06, "rev-vdW-DF2": -0.98, "RPBE": -0.62}, "agreement": "The slab's 3 methods with dispersion agree on the sign, and span 0.08 eV, or 8% of r²SCAN+rVV10's value. RPBE, without dispersion, has the same sign as r²SCAN+rVV10."}, {"quantity": "reaction energy before anything leaves", "definition": "The energy of the path's end less that of the reactants apart.", "eV": {"r²SCAN+rVV10": -1.65, "CCSD(T) on a cluster": -1.73, "HSE06-D3(BJ)": -1.68, "rev-vdW-DF2": -1.54, "RPBE": -0.72, "ωB97M-V on a cluster": -1.71}, "agreement": "The slab's 3 methods with dispersion agree on the sign, and span 0.14 eV, or 8% of r²SCAN+rVV10's value. RPBE, without dispersion, has the same sign as r²SCAN+rVV10."}, {"quantity": "desorption energy of what leaves", "definition": "The energy of the products apart less that of the path's end. It includes the surface's relaxation afterwards, and no barrier to it was searched for.", "eV": {"r²SCAN+rVV10": 0.74, "CCSD(T) on a cluster": 0.74, "HSE06-D3(BJ)": 0.76, "rev-vdW-DF2": 0.74, "RPBE": 0.26, "ωB97M-V on a cluster": 0.75}}], "notes": ["Where two minima follow each other on the path, the saddle between them wasn't located. They can differ in conformation or in bonding.", "The first search's path had its top at -0.68 eV from the reactants apart in r²SCAN+rVV10, and a saddle at which none of the step's bonds was clearly changing. So the search was repeated from another seed. That gave a path whose saddles and end reach -0.68 eV, and whose last energy, with any further reactions, is -0.91 eV. It was less sound or not clearly better, so this record gives the first. The first's last energy is -0.91 eV.", "No rate is given, since the barrier or the vibrations that were calculated don't support one.", "HSE06-D3(BJ)'s exact exchange is on VASP's coarser grid (PRECFOCK = Fast). "], "states": {"about": "All of these are r²SCAN+rVV10's, unless a key names another method. An atom's number is its place in the cell, and a bonded neighbour is any atom within about 1.3 times the sum of the covalent radii, which at a saddle can be a mere contact. Energies count from the surface before the step, with any arriving gas far away. An imaginary wavenumber is from DFT's curvature along a direction that the optimiser's model gave, so its size is roughly a lower limit. Stiff vibrations are the harmonic ones above 1300 cm⁻¹, of the atoms around the reacting bonds alone. A slab's gap and edges are those of the whole thin slab at its k-points, surface states and underside included, so they aren't the material's own. Where a molecule has no bound empty level, its LUMO is a state of its box. The dipole is the whole cell's, and is positive where its positive end is on top. Bader's charges are from VASP's smooth valence density, in basins that critic2 found, and in tests lay up to 0.23 e from those of our DFT code (about 6% of Si's, and 10% of H's). ", "in_order": [{"state": "the surface before the step", "is": "a minimum", "lengths_Å": {"O105–H109": 0.96}, "stiff_vibrations_per_cm": [3773], "bonded_neighbours_Å": {"O105": "H109 0.96, Si81 1.63", "H109": "O105 0.96"}, "bader_charges_e": {"O105": -1.49, "H109": 0.69}, "gap_eV": {"r²SCAN+rVV10": 6.71, "HSE06-D3(BJ)": 7.75}, "band_edges_from_the_vacuum_eV": {"r²SCAN+rVV10": {"highest_filled": -8.31, "lowest_empty": -1.6}, "HSE06-D3(BJ)": {"highest_filled": -9.2, "lowest_empty": -1.44}}, "dipole_e_Å": -0.1}, {"state": "the arriving gas", "is": "a molecule of SiC₄H₁₄N₂", "lengths_Å": {"Si113–N117": 1.71}, "bonded_neighbours_Å": {"Si113": "H115 1.49, H114 1.49, N126 1.71, N117 1.71", "N117": "C116 1.45, C118 1.45, Si113 1.71"}, "bader_charges_e": {"Si113": 2.86, "N117": -1.56}, "homo_lumo_gap_eV": {"r²SCAN+rVV10": 4.98, "HSE06-D3(BJ)": 5.34}}, {"state": "the path's start", "is": "a minimum", "energy_eV": -0.95, "lengths_Å": {"H109–N117": 1.53, "Si113–O105": 3.56, "O105–H109": 1.06, "Si113–N117": 1.77}, "bonded_neighbours_Å": {"O105": "H109 1.06, Si81 1.61", "H109": "O105 1.06", "Si113": "H115 1.48, H114 1.49, N126 1.69, N117 1.77", "N117": "C116 1.47, C118 1.47, Si113 1.77"}, "bader_charges_e": {"O105": -1.52, "H109": 0.64, "Si113": 2.84, "N117": -1.49, "sum over the atoms from the gas": 0.13}, "gap_eV": {"r²SCAN+rVV10": 4.32, "HSE06-D3(BJ)": 5.15}, "dipole_e_Å": 0.18}, {"state": "saddle 1", "is": "a saddle", "energy_eV": -0.68, "lengths_Å": {"H109–N117": 1.03, "Si113–O105": 2.44, "O105–H109": 1.9, "Si113–N117": 1.89}, "angles_deg": {"O105–H109–N117": 121, "Si113–N117–H109": 103, "H109–O105–Si113": 64, "N117–Si113–O105": 72}, "bonded_neighbours_Å": {"O105": "Si81 1.59", "H109": "N117 1.03", "Si113": "H115 1.47, H114 1.50, N126 1.69, N117 1.89", "N117": "H109 1.03, C118 1.48, C116 1.48, Si113 1.89"}, "bader_charges_e": {"O105": -1.55, "H109": 0.54, "Si113": 2.83, "N117": -1.42}, "gap_eV": {"r²SCAN+rVV10": 4.42, "HSE06-D3(BJ)": 5.25}, "dipole_e_Å": 0.41}, {"state": "intermediate 1", "is": "a minimum", "energy_eV": -1.1, "lengths_Å": {"H109–N117": 1.02, "Si113–O105": 1.72, "O105–H109": 2.43, "Si113–N117": 2.0}, "bonded_neighbours_Å": {"O105": "Si81 1.58, Si113 1.72", "H109": "N117 1.02", "Si113": "H114 1.51, H115 1.55, O105 1.72, N126 1.73, N117 2.00", "N117": "H109 1.02, C116 1.48, C118 1.48, Si113 2.00"}, "bader_charges_e": {"O105": -1.64, "H109": 0.48, "Si113": 2.93, "N117": -1.32}, "gap_eV": {"r²SCAN+rVV10": 4.07, "HSE06-D3(BJ)": 4.87}, "dipole_e_Å": 0.23}, {"state": "saddle 2", "is": "a saddle", "energy_eV": -1.04, "lengths_Å": {"H109–N117": 1.02, "Si113–O105": 1.71, "O105–H109": 2.43, "Si113–N117": 2.03}, "angles_deg": {"O105–H109–N117": 80, "Si113–N117–H109": 106, "H109–O105–Si113": 72, "N117–Si113–O105": 83}, "bonded_neighbours_Å": {"O105": "Si81 1.58, Si113 1.71", "H109": "N117 1.02", "Si113": "H114 1.51, H115 1.53, O105 1.71, N126 1.75, N117 2.03", "N117": "H109 1.02, C116 1.47, C118 1.48, Si113 2.03"}, "bader_charges_e": {"O105": -1.64, "H109": 0.49, "Si113": 2.92, "N117": -1.31}, "gap_eV": {"r²SCAN+rVV10": 3.86, "HSE06-D3(BJ)": 4.64}, "dipole_e_Å": 0.24}, {"state": "intermediate 2", "is": "a minimum", "energy_eV": -2.02, "lengths_Å": {"H109–N117": 1.02, "Si113–O105": 1.63, "O105–H109": 2.66, "Si113–N117": 2.01}, "bonded_neighbours_Å": {"O105": "Si81 1.60, Si113 1.63", "H109": "N117 1.02", "Si113": "H115 1.49, H114 1.49, O105 1.63, N126 1.92, N117 2.01", "N117": "H109 1.02, C116 1.47, C118 1.48, Si113 2.01"}, "bader_charges_e": {"O105": -1.64, "H109": 0.5, "Si113": 2.92, "N117": -1.34}, "gap_eV": {"r²SCAN+rVV10": 5.34, "HSE06-D3(BJ)": 6.16}, "dipole_e_Å": 0.93, "other_bonds_since_the_reactants": "H102–N126 formed, and O98–H102 parted"}, {"state": "saddle 3", "is": "a saddle", "energy_eV": -1.39, "lengths_Å": {"H109–N117": 1.02, "Si113–O105": 1.62, "O105–H109": 3.53, "Si113–N117": 2.95}, "angles_deg": {"O105–H109–N117": 53, "Si113–N117–H109": 134, "H109–O105–Si113": 84, "N117–Si113–O105": 77}, "bonded_neighbours_Å": {"O105": "Si81 1.61, Si113 1.62", "H109": "N117 1.02", "Si113": "H115 1.47, H114 1.48, O105 1.62, N126 1.77", "N117": "H109 1.02, C116 1.46, C118 1.46"}, "bader_charges_e": {"O105": -1.64, "H109": 0.43, "Si113": 2.88, "N117": -1.16}, "gap_eV": {"r²SCAN+rVV10": 4.88, "HSE06-D3(BJ)": 5.77}, "dipole_e_Å": 0.4}, {"state": "intermediate 3", "is": "a minimum", "energy_eV": -1.42, "lengths_Å": {"H109–N117": 1.02, "Si113–O105": 1.62, "O105–H109": 4.18, "Si113–N117": 3.61}}, {"state": "the path's end", "is": "a minimum", "energy_eV": -1.65, "lengths_Å": {"H109–N117": 1.02, "Si113–O105": 1.62, "O105–H109": 4.63, "Si113–N117": 4.96}, "bonded_neighbours_Å": {"O105": "Si81 1.61, Si113 1.62", "H109": "N117 1.02", "Si113": "H115 1.48, H114 1.49, O105 1.62, N126 1.75", "N117": "H109 1.02, C118 1.46, C116 1.46"}, "bader_charges_e": {"O105": -1.63, "H109": 0.48, "Si113": 2.9, "N117": -1.2}, "gap_eV": {"r²SCAN+rVV10": 5.17, "HSE06-D3(BJ)": 5.9}, "dipole_e_Å": 0.68}, {"state": "the surface after the step", "is": "a minimum", "lengths_Å": {"Si113–O105": 1.63}, "stiff_vibrations_per_cm": [2195, 2228], "bonded_neighbours_Å": {"O105": "Si81 1.61, Si113 1.63", "Si113": "H115 1.48, H114 1.49, O105 1.63, N126 1.75"}, "bader_charges_e": {"O105": -1.63, "Si113": 2.89}, "gap_eV": {"r²SCAN+rVV10": 5.07, "HSE06-D3(BJ)": 5.88}, "band_edges_from_the_vacuum_eV": {"r²SCAN+rVV10": {"highest_filled": -6.2, "lowest_empty": -1.13}, "HSE06-D3(BJ)": {"highest_filled": -6.89, "lowest_empty": -1.02}}, "dipole_e_Å": 0.3}, {"state": "the leaving gas", "is": "a molecule of C₂H₇N", "lengths_Å": {"H109–N117": 1.01}, "bonded_neighbours_Å": {"H109": "N117 1.01", "N117": "H109 1.01, C118 1.45, C116 1.45"}, "bader_charges_e": {"H109": 0.4, "N117": -1.14}, "homo_lumo_gap_eV": {"r²SCAN+rVV10": 5.13, "HSE06-D3(BJ)": 5.61}}]}, "structures": {"about": "Positions in Å of the reacting groups and the atoms that hold them, with the vacuum along +z. The slab is periodic in its plane, so two bonded atoms may be printed a cell apart. The minima and saddles are r²SCAN+rVV10's."}, "notes_on_the_results": {"doubts": ["By intermediate 2, H102–N126 formed, and O98–H102 parted too. The equation doesn't show that, and the energies include it.", "At saddle 3 none of the step's own bonds is clearly forming or breaking: each is either well beyond a bond's length or little changed by the unstable mode, in which H101 moves most. So it's either a very loose saddle or that of another motion on the way, such as a group's turning. Values that rest on it are this path's, and a better path may lie lower.", "The barrier counts from intermediate 2, in which a bond has already changed, and which lies 1.08 eV below the whole adsorbed gas."]}, "run_times": ["search for the step's paths with the learned potential PET-MAD and D3(BJ), 2 runs (133 atoms): 6,333 to 7,475 s each on 16 vCPUs (AMD EPYC).", "first guesses at the step's saddles with the learned potential PET-MAD and D3(BJ), 2 runs (133 atoms): 343 to 504 s each on 16 vCPUs (AMD EPYC, Intel Xeon).", "searches for saddles and their ends with a learned potential, and not DFT, 6 runs (133 atoms): 27 to 535 s each on one shared H100.", "relaxations with a learned potential, and not DFT, 3 runs (123 to 133 atoms): 41 to 59 s each on one shared H100.", "checks of the proposed structures with the learned potential PET-MAD and D3(BJ), 3 runs (133 atoms): 62 to 498 s each on 8 vCPUs (AMD EPYC).", "search for the lowest product with the learned potential PET-MAD and D3(BJ) (133 atoms): 674 s on 16 vCPUs (AMD EPYC).", "single points of a molecule or a capped cluster in HSE06-D3(BJ), ωB97M-V, r²SCAN+rVV10, in a triple-zeta basis, in PySCF, 4 runs (10 to 23 atoms): 38 to 161 s each on 8 vCPUs (AMD EPYC).", "CCSD(T) of a molecule or a capped cluster in a triple-zeta basis, with MP2 in a quadruple-zeta one, in PySCF, 2 runs (10 to 12 atoms): 24 to 38 s each on 8 vCPUs (AMD EPYC).", "CCSD(T) of a molecule or a capped cluster in a triple-zeta basis, with MP2 in a quadruple-zeta one, in PySCF, 2 runs (21 to 23 atoms): 237 to 405 s each on 16 vCPUs (AMD EPYC).", "single points of a molecule or a capped cluster in HSE06-D3(BJ), ωB97M-V, r²SCAN+rVV10, in a triple-zeta basis, in PySCF, 7 runs (33 atoms): 167 to 364 s each on 16 vCPUs (AMD EPYC).", "CCSD(T) of a molecule or a capped cluster in a triple-zeta basis, with MP2 in a quadruple-zeta one, in PySCF, in which at least one calculation stopped for want of memory, 7 runs (33 atoms): 76 to 155 s each on 16 vCPUs (AMD EPYC).", "CCSD(T) of a molecule or a capped cluster in a triple-zeta basis, with MP2 in a quadruple-zeta one, in PySCF, 7 runs (33 atoms): 1,333 to 2,738 s each on 32 vCPUs (AMD EPYC)."]}